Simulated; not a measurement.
{"formula": "LiTlPb2Cl6", "space_group": "R3", "property": "refractive index and optical absorption", "method": {"name": "r²SCAN with spin–orbit coupling, by independent particles, with the shift that would give HSE06's gap without the coupling, and without excitons, local fields or phonons", "program": "dft", "known_error": "In our tests it missed 15 measured gaps of compounds of Tl, Pb or Bi by 0.4 eV on average, mostly too low, and eight refractive indices were 4% too high."}, "notes": ["Each transition is smeared by 0.1 eV, which limits how well an onset is placed.", "If this is a halide perovskite, its gap with the coupling is far too narrow: in our tests by 0.5 eV with germanium, and in static cubic cells by 1.1 to 2.1 with tin and 1.5 with lead.", "The remaining notes are on the crystal's structure and ground state.", "Without spin–orbit coupling, the gap in r²SCAN+rVV10 of a halide of Tl or Pb is typically about 10% too narrow.", "With spin–orbit coupling a gap in r²SCAN+rVV10 is usually too narrow, so it needn't be nearer the real one than the gap without."], "values": {"refractive_index_at_long_wavelengths": 2.03, "electronic_permittivity": 4.13, "refractive_index_at_589_nm": 2.13, "refractive_index_at_589_nm_by_polarisation": {"across c": 2.14, "along c": 2.11}, "birefringence_at_long_wavelengths": 0.027, "birefringence_at_589_nm": 0.028, "abbe_number": 14, "onset_of_direct_absorption_at_1_per_μm_eV": 3.22, "onset_above_band_gap_eV": 0.04, "onset_of_direct_absorption_at_10_per_μm_eV": 3.74, "direct_absorption_at_589_nm_per_μm": 0, "efficiency_of_an_ideal_solar_cell_0.5_μm_thick_by_direct_absorption_percent": 2.5}, "structure": {"cell": {"a": 7.248, "c": 19.211}, "sites": [["Li", "3a", 0, 0, 0], ["Tl", "3a", 0, 0, 0.4809], ["Pb", "3a", 0, 0, 0.1998], ["Pb", "3a", 0, 0, 0.6842], ["Cl", "9b", 0.0342, 0.3479, 0.5983], ["Cl", "9b", 0.0779, 0.7072, 0.7586]], "relaxed_in": "r²SCAN+rVV10", "starting_structure": "a calculated one from the Alexandria database"}, "ground_state": {"method": "r²SCAN+rVV10", "program": "dft", "energy_above_hull_meV_per_atom": 90, "magnetic_order": "none"}, "notes_on_the_results": {"notes": ["Every transition is moved up by 0.44 eV, which without the coupling would make the least direct gap 4.12 eV, as in HSE06. The coupling narrows r²SCAN's least direct gap by 0.90 eV, to 2.77 eV, which the shift makes 3.22 eV. It narrows r²SCAN's band gap by 0.94 eV, and the same change turns the 4.12 eV in HSE06 into 3.18 eV.", "Up to 10 eV, the mean ε₂, smoothed by 0.1 eV, has peaks of 4.8 at 5.1 eV and 5.0 at 6.2 eV.", "Sunlight (AM1.5G) offers 1.1 mA/cm² above the band gap of 3.18 eV, of which a film 500 nm thick on a mirror, with no reflection at its front, absorbs 1.0. With only the radiative loss of a perfect absorber with that gap, a film's efficiency would be 2.5%.", "Without the coupling, by the same functional and shift, absorption would reach 1 per μm at 4.12 eV, which is at its band gap of 4.12 eV; the index at 589 nm would be 2.06; the Abbe number would be 19.0; a film's efficiency would be 0.0%."]}, "run_times": {"this_property": ["r²SCAN single point, 2 runs (10 atoms): 10 s (50 k-points) and 15 s (5×5×5 k-mesh) on 4 vCPUs (Intel Xeon).", "r²SCAN single point with band energies, 2 runs (10 atoms, 50 k-points): 16 s (bands at 18 k-points) and 24 s (bands at 40 k-points) on 4 vCPUs (Intel Xeon).", "HSE06 single point with band energies (10 atoms, 25 k-points, bands at 4 k-points): 33 s on 16 vCPUs (Intel Xeon).", "r²SCAN+SOC single point with band energies (10 atoms, 50 k-points, with a search for the band edges over many further k-points): 19 s on 16 vCPUs (Intel Xeon).", "r²SCAN+SOC single point with independent-particle optics (10 atoms, 4×4×4 k-mesh, 12×12×12 k-mesh for the optics, 190 bands): 6.8 min on 16 vCPUs (Intel Xeon).", "r²SCAN single point with independent-particle optics (10 atoms, 4×4×4 k-mesh, 12×12×12 k-mesh for the optics, 95 bands): 49 s on 16 vCPUs (AMD EPYC).", "r²SCAN single point with independent-particle optics (10 atoms, 4×4×4 k-mesh, 95 bands, k·p interpolation between the k-points): 41 s on 4 vCPUs (Intel Xeon).", "Together these used 2.4 vCPU-hours."]}}